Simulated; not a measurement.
{"material": "amorphous SiO₂/largely crystalline HfO₂ with an oxide layer of 75% Nb and 25% Ta", "family": "dipole layers between amorphous silica and largely crystalline hafnia", "design": {"dopant": "Ta", "codopant": "Nb", "share": 75}, "added_cations_1e14_per_cm2": {"Nb": 5.44, "Ta": 1.81}, "method": "Learned potentials made this structure. NEP89 quenched the two films, and PET-MAD relaxed them, and then, with every mass set to 25 u, melted the middle of the stack at 5000 K, held it at 3200 K for 4.5 ps, cooled it to 1400 K in 9 ps and then to 100 K, and relaxed it. r²SCAN at 500 eV (PAW, Γ point, dipole correction) then relaxed it for up to 12 steps, towards 0.12 eV/Å. Atoms tagged 0 stayed where the potentials put them, and those tagged 2 moved as one body. The undoped stacks' and crystalline oxides' values were calculated beforehand in the DFT code, with the same PAW files. A threshold shift is the vacuum step of a blank, which is the same stack with a layer of HfO₂, less this stack's.", "check_against_measurements": "This method missed its check: for six elements, differences between mean shifts were 0.32 V off, where 0.25 was allowed and predicting no change gives 0.44. That supports a large change's direction, and not its size. The other quantities are unchecked. No measured shift was compared for Nb.", "limits": "There is no silicon channel, gate metal or fixed charge, and the layer was put at the interface by hand. The potentials have no explicit long-range electrostatics. PET-MAD's energies favour large dipoles more than r²SCAN's do, so it probably exaggerates differences between layers. The slab's free faces can set its gap. The melt's height is fixed by an assumed volume for each oxide, which the added thickness mostly repeats.", "note": "This is one small glass. Its step scatters from glass to glass by 0.6 to 1.2 V, depending on the layer, so only the mean of many is a prediction. A state's shares are as the DFT code divides it among the atoms, and another division would give other shares.", "zero_of_the_shifts": "The blank only adds HfO₂ to HfO₂, which should shift nothing, yet its vacuum step lies 0.26 ± 0.05 V from that of the stack with no layer, for an unknown cause. So the zero of these shifts is unsure by about that much, and those from the blank were mostly more negative than the measured ones.", "threshold_shift_of_all_cells_V": {"mean": -0.292, "standard_error": 0.065, "cells": 128, "mean_from_the_stack_with_no_layer": -0.027}, "r2SCAN": {"vacuum_step_hafnia_less_silica_eV": -0.883, "slab_gap_eV": 2.979, "highest_filled_state_shares": {"Si": 0.0, "O": 0.94, "Hf": 0.05, "Ta": 0.0, "Nb": 0.0}, "lowest_empty_state_shares": {"Si": 0.01, "O": 0.31, "Hf": 0.0, "Ta": 0.01, "Nb": 0.66}, "threshold_shift_V": -0.958, "largest_force_left_eV_per_angstrom": 0.082, "dopants": {"Nb": {"effective_coordination_number": 4.61, "oxygen_bond_angstrom": 1.917, "share_of_its_oxygens_on_Si": 0.28, "share_of_its_oxygens_on_Hf": 0.4}, "Ta": {"effective_coordination_number": 4.82, "oxygen_bond_angstrom": 1.922, "share_of_its_oxygens_on_Si": 0.3, "share_of_its_oxygens_on_Hf": 0.3}}, "Si_O_Si_bridges": 42, "oxygens_on_one_Si": 12, "O_O_bonds": 0}, "structure_from_the_learned_potentials": {"cell_angstrom": [10.5, 10.5, 30.0], "elements": "Si O O O O Si Si O O O Si O Si O O Si Si O Si Si O O O O O O O Si O O Si O O O O O O O Si O Si Si O O Si O Si O O O O Si O O O O Si O O O Si O O Si O O Si O O Si Si Si O O O O Hf O O Hf Hf O O O O O Hf O O O O O Hf O O O Hf O O O O O O Hf O O Hf Hf Hf O O O O O Hf O O Hf Hf Hf O O Hf O O Hf O O O O Hf Hf O O Hf O Hf O Hf Hf O Hf Hf O O O Ta O O O Nb O O O O Nb O O O O O O Ta Nb O Nb O O O Nb O Nb", "tags": "1111101001001000110101010100110100111100100110101001001000011110010110111121112112111211121211222122111121221212211111122222212121221122221222221111111111111111111111111111", "positions_angstrom": [[8.2, 4.664, 11.794], [6.632, 7.763, 12.738], [2.155, 8.543, 11.635], [8.913, 4.227, 13.19], [6.681, 5.122, 12.315], [1.683, 9.349, 5.999], [9.215, 6.692, 9.766], [3.358, 4.165, 8.595], [4.925, 0.256, 5.757], [8.546, 7.818, 10.708], [9.61, 0.079, 6.184], [5.833, 0.377, 8.224], [3.597, 2.084, 11.488], [0.012, 7.313, 8.876], [5.95, 8.423, 5.428], [5.747, 9.278, 8.494], [7.992, 2.096, 10.075], [1.41, 4.782, 9.989], [7.364, 8.308, 6.272], [6.281, 10.339, 11.054], [2.105, 6.207, 7.843], [0.566, 3.091, 11.948], [8.967, 1.576, 6.006], [9.345, 1.625, 13.394], [4.511, 8.769, 7.548], [5.694, 9.159, 10.075], [7.072, 8.589, 7.855], [4.584, 9.181, 5.954], [9.368, 1.533, 10.687], [2.804, 0.733, 11.804], [1.116, 0.447, 8.304], [4.845, 2.217, 12.606], [8.209, 4.13, 6.696], [3.106, 8.949, 5.276], [3.325, 0.273, 17.204], [1.798, 5.828, 12.259], [7.7, 9.916, 11.631], [7.02, 0.106, 14.158], [8.014, 2.541, 6.928], [8.266, 6.064, 8.596], [7.994, 8.416, 12.122], [0.682, 6.831, 7.471], [0.907, 7.991, 6.393], [0.457, 0.19, 12.12], [5.342, 7.575, 13.722], [1.533, 2.036, 8.29], [10.239, 1.646, 12.041], [8.243, 2.182, 8.5], [3.009, 3.58, 11.759], [2.145, 10.183, 7.311], [6.48, 2.259, 6.52], [1.736, 10.102, 11.324], [10.131, 0.107, 7.741], [10.202, 5.732, 6.815], [6.636, 1.286, 10.44], [7.892, 6.78, 6.102], [8.597, 5.654, 7.046], [3.987, 2.076, 7.33], [8.492, 9.428, 5.864], [9.303, 5.532, 10.948], [1.573, 4.34, 11.546], [3.35, 6.521, 10.243], [7.739, 3.522, 10.757], [5.31, 1.259, 6.961], [0.48, 10.253, 5.305], [3.774, 1.986, 9.884], [3.064, 2.584, 8.528], [1.398, 10.288, 9.752], [4.101, 7.105, 12.761], [2.675, 5.5, 9.162], [2.834, 7.03, 11.751], [1.832, 3.384, 16.733], [9.105, 8.424, 18.884], [0.006, 6.929, 16.589], [1.938, 9.41, 22.91], [0.016, 0.302, 21.082], [5.426, 1.618, 20.659], [9.416, 3.688, 16.122], [8.936, 9.41, 22.908], [0.219, 9.694, 19.34], [2.026, 6.934, 20.542], [3.688, 9.083, 24.723], [0.276, 8.114, 20.738], [3.852, 0.197, 21.052], [1.058, 3.093, 18.193], [1.933, 1.437, 22.708], [0.044, 4.436, 19.438], [0.217, 5.568, 21.094], [3.628, 5.697, 21.119], [5.437, 4.158, 22.908], [1.991, 0.289, 19.424], [8.938, 4.162, 22.912], [9.969, 1.82, 17.328], [3.715, 2.725, 20.38], [3.686, 1.391, 24.663], [0.186, 6.643, 24.673], [3.688, 0.022, 23.192], [3.827, 8.105, 20.34], [7.187, 6.642, 24.668], [1.938, 4.161, 22.907], [9.27, 0.698, 18.916], [5.56, 5.836, 18.867], [0.519, 0.012, 17.348], [2.03, 1.792, 20.699], [0.189, 3.832, 24.722], [7.212, 0.474, 21.089], [5.436, 7.937, 24.298], [0.186, 0.024, 23.193], [7.187, 4.465, 19.101], [7.185, 3.832, 24.724], [5.369, 1.418, 15.64], [0.186, 9.085, 24.722], [8.934, 1.438, 22.712], [5.194, 0.693, 18.836], [5.417, 6.846, 20.643], [7.06, 7.994, 20.652], [1.523, 5.798, 18.876], [8.797, 1.684, 20.588], [8.851, 7.172, 20.639], [8.936, 7.938, 24.299], [8.938, 6.689, 22.714], [3.688, 6.641, 24.67], [5.436, 2.686, 24.298], [5.434, 1.437, 22.712], [0.186, 1.391, 24.665], [8.77, 7.358, 17.282], [7.185, 9.083, 24.723], [8.942, 3.231, 18.81], [5.434, 6.685, 22.715], [3.158, 0.401, 14.533], [8.937, 2.686, 24.298], [1.936, 7.939, 24.302], [8.95, 5.807, 19.052], [7.183, 5.463, 20.974], [0.187, 5.276, 23.199], [5.438, 9.408, 22.906], [3.688, 5.275, 23.197], [7.187, 1.39, 24.669], [3.693, 9.705, 19.052], [7.187, 5.273, 23.197], [1.935, 6.689, 22.718], [1.937, 2.686, 24.294], [7.188, 0.024, 23.195], [3.686, 3.832, 24.722], [3.416, 3.126, 16.97], [8.324, 8.883, 16.061], [5.08, 0.253, 14.05], [5.116, 8.429, 17.811], [5.156, 10.336, 12.186], [4.249, 4.64, 14.2], [5.523, 3.934, 13.338], [2.172, 8.444, 16.031], [6.032, 3.153, 17.909], [7.244, 6.098, 17.104], [9.024, 8.604, 13.344], [1.81, 6.763, 17.115], [6.789, 3.37, 14.623], [0.218, 10.138, 14.834], [1.563, 4.918, 16.342], [7.008, 2.918, 20.427], [8.711, 1.282, 15.825], [5.66, 6.754, 15.081], [5.394, 6.795, 17.047], [8.834, 10.001, 14.689], [4.889, 8.966, 14.448], [8.644, 2.986, 14.676], [0.266, 2.868, 20.701], [1.943, 8.257, 18.647], [1.16, 2.122, 15.94], [4.789, 1.905, 17.297], [3.639, 6.215, 16.933], [1.898, 10.292, 15.862]]}, "structure_after_r2SCAN": {"cell_angstrom": [10.5, 10.5, 30.0], "elements": "Si O O O O Si Si O O O Si O Si O O Si Si O Si Si O O O O O O O Si O O Si O O O O O O O Si O Si Si O O Si O Si O O O O Si O O O O Si O O O Si O O Si O O Si O O Si Si Si O O O O Hf O O Hf Hf O O O O O Hf O O O O O Hf O O O Hf O O O O O O Hf O O Hf Hf Hf O O O O O Hf O O Hf Hf Hf O O Hf O O Hf O O O O Hf Hf O O Hf O Hf O Hf Hf O Hf Hf O O O Ta O O O Nb O O O O Nb O O O O O O Ta Nb O Nb O O O Nb O Nb", "tags": "1111101001001000110101010100110100111100100110101001001000011110010110111121112112111211121211222122111121221212211111122222212121221122221222221111111111111111111111111111", "positions_angstrom": [[8.138, 4.729, 11.76], [6.71, 7.847, 12.671], [2.173, 8.597, 11.638], [8.868, 4.224, 13.117], [6.631, 5.188, 12.298], [1.683, 9.349, 5.999], [9.202, 6.738, 9.75], [3.358, 4.165, 8.595], [4.925, 0.256, 5.757], [8.574, 7.927, 10.632], [9.61, 0.079, 6.184], [5.833, 0.377, 8.224], [3.636, 2.127, 11.497], [0.012, 7.313, 8.876], [5.95, 8.423, 5.428], [5.747, 9.278, 8.494], [7.975, 2.185, 10.07], [1.41, 4.807, 10.005], [7.364, 8.308, 6.272], [6.302, 10.404, 11.016], [2.105, 6.207, 7.843], [0.604, 3.164, 11.996], [8.967, 1.576, 6.006], [9.363, 1.676, 13.408], [4.511, 8.769, 7.548], [5.718, 9.188, 10.076], [7.072, 8.589, 7.855], [4.584, 9.181, 5.954], [9.358, 1.681, 10.715], [2.831, 0.779, 11.815], [1.116, 0.447, 8.304], [4.891, 2.284, 12.608], [8.209, 4.13, 6.696], [3.106, 8.949, 5.276], [3.457, 0.448, 17.141], [1.836, 5.885, 12.265], [7.74, 10.017, 11.572], [7.112, 0.22, 14.119], [8.014, 2.541, 6.928], [8.266, 6.064, 8.596], [8.058, 8.521, 12.057], [0.682, 6.831, 7.471], [0.907, 7.991, 6.393], [0.468, 0.28, 12.085], [5.419, 7.645, 13.65], [1.533, 2.036, 8.29], [10.253, 1.74, 12.054], [8.243, 2.182, 8.5], [3.047, 3.627, 11.739], [2.145, 10.183, 7.311], [6.48, 2.259, 6.52], [1.756, 10.159, 11.327], [10.131, 0.107, 7.741], [10.202, 5.732, 6.815], [6.622, 1.368, 10.426], [7.892, 6.78, 6.102], [8.597, 5.654, 7.046], [3.987, 2.076, 7.33], [8.492, 9.428, 5.864], [9.257, 5.627, 10.972], [1.612, 4.393, 11.567], [3.346, 6.547, 10.226], [7.68, 3.642, 10.663], [5.31, 1.259, 6.961], [0.48, 10.253, 5.305], [3.782, 2.005, 9.887], [3.064, 2.584, 8.528], [1.417, 10.305, 9.751], [4.162, 7.187, 12.701], [2.675, 5.5, 9.162], [2.863, 7.087, 11.735], [1.982, 3.56, 16.641], [9.289, 8.605, 18.782], [0.166, 7.115, 16.493], [2.105, 9.691, 22.817], [0.174, 0.545, 20.991], [5.604, 1.842, 20.561], [9.502, 3.849, 16.04], [9.104, 9.691, 22.815], [0.366, 9.901, 19.274], [2.192, 7.161, 20.448], [3.856, 9.365, 24.629], [0.446, 8.342, 20.663], [4.006, 0.462, 20.973], [1.208, 3.289, 18.102], [2.101, 1.718, 22.615], [0.211, 4.643, 19.358], [0.367, 5.804, 20.995], [3.792, 5.94, 21.022], [5.604, 4.439, 22.815], [2.15, 0.461, 19.362], [9.105, 4.443, 22.819], [10.111, 2.008, 17.26], [3.886, 2.927, 20.178], [3.854, 1.672, 24.57], [0.354, 6.924, 24.58], [3.856, 0.304, 23.099], [4.006, 8.335, 20.246], [7.355, 6.923, 24.575], [2.106, 4.443, 22.814], [9.417, 0.89, 18.84], [5.725, 6.018, 18.783], [0.679, 0.21, 17.289], [2.216, 1.998, 20.592], [0.357, 4.113, 24.628], [7.378, 0.721, 20.994], [5.604, 8.218, 24.205], [0.354, 0.306, 23.1], [7.345, 4.67, 19.007], [7.353, 4.113, 24.63], [5.471, 1.54, 15.582], [0.354, 9.366, 24.628], [9.102, 1.719, 22.618], [5.37, 0.856, 18.753], [5.59, 7.075, 20.546], [7.229, 8.223, 20.528], [1.69, 5.987, 18.794], [8.968, 1.916, 20.496], [9.009, 7.379, 20.54], [9.104, 8.219, 24.206], [9.106, 6.97, 22.621], [3.856, 6.923, 24.577], [5.604, 2.967, 24.205], [5.602, 1.718, 22.619], [0.354, 1.673, 24.572], [8.937, 7.514, 17.204], [7.353, 9.364, 24.63], [9.11, 3.421, 18.742], [5.602, 6.966, 22.622], [3.279, 0.52, 14.494], [9.105, 2.968, 24.204], [2.104, 8.22, 24.209], [9.114, 6.001, 18.939], [7.368, 5.707, 20.877], [0.355, 5.558, 23.106], [5.606, 9.689, 22.813], [3.856, 5.556, 23.104], [7.355, 1.672, 24.576], [3.85, 9.915, 18.968], [7.355, 5.555, 23.103], [2.103, 6.97, 22.624], [2.105, 2.968, 24.201], [7.356, 0.306, 23.102], [3.854, 4.114, 24.629], [3.562, 3.287, 16.882], [8.46, 9.028, 15.972], [5.18, 0.329, 14.016], [5.292, 8.587, 17.676], [5.193, 10.405, 12.156], [4.186, 4.702, 14.158], [5.526, 4.012, 13.387], [2.338, 8.6, 15.95], [6.202, 3.322, 17.822], [7.405, 6.261, 17.0], [9.114, 8.727, 13.255], [1.967, 6.927, 17.036], [6.803, 3.566, 14.712], [0.33, 10.271, 14.809], [1.708, 5.094, 16.243], [7.165, 3.16, 20.347], [8.805, 1.416, 15.815], [5.758, 6.772, 14.968], [5.55, 6.941, 16.952], [8.959, 10.136, 14.593], [4.993, 9.031, 14.405], [8.643, 3.083, 14.685], [0.452, 3.095, 20.616], [2.104, 8.43, 18.562], [1.291, 2.308, 15.852], [4.938, 2.077, 17.236], [3.79, 6.359, 16.9], [2.026, 10.434, 15.82]]}, "run_times": ["melt and quench of 2 cells with the learned potential PET-MAD, 64 runs (172 atoms): 2,526 to 6,703 s each on 4 vCPUs (AMD EPYC, Intel Xeon).", "r²SCAN relaxation, 128 runs (172 atoms): 105 to 1,336 s each on 16 vCPUs (AMD EPYC, Intel Xeon).", "HSE06 single point, 4 runs (172 atoms): 536 to 884 s each on 16 vCPUs (AMD EPYC)."]}